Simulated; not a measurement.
{"material": "amorphous Al₆₉Ge₁₄Si₉B₈ oxide", "nominal_atomic_percent": {"Al": 26.39, "B": 3.06, "Ge": 5.35, "O": 61.76, "Si": 3.44}, "how_its_cells_were_made": "The learned potential PET-MAD-S 1.6 cooled 6 melts of about 102 atoms (starting temperature 3300 to 3700 K) at 90 to 100 K/ps, with its pressure corrected to DFT's, to 45% of their starting temperature, and then to 300 K in a few ps. VASP, in r²SCAN+rVV10 without spin, then relaxed each glass's atoms and volume at 0 K. Springs kept the hot anions from pairing. So fast a quench leaves more disorder than a real glass has, and the composition may really crystallise or unmix.", "cell": "Number 3 of 6. One cell's values scatter about the glass's.", "atoms_in_the_cell": {"Al": 27, "B": 3, "Ge": 5, "O": 63, "Si": 4}, "structure": {"method": "A learned potential's quench, last relaxed in r²SCAN+rVV10 by our DFT code.", "cubic_cell_side_angstrom": 10.5, "positions_angstrom": {"Al": [[3.85, 1.4, 8.32], [6.9, 8.27, 1.24], [3.31, 7.65, 4.71], [5.06, 2.46, 10.29], [4.07, 8.68, 6.99], [4.53, 0.08, 1.15], [1.02, 6.63, 3.46], [6.78, 4.89, 1.94], [2.3, 4.34, 5.24], [7.11, 10.02, 3.11], [5.24, 5.05, 4.18], [4.17, 2.67, 3.0], [5.61, 9.89, 8.91], [9.74, 3.7, 8.1], [0.3, 1.92, 0.94], [4.83, 2.98, 5.92], [8.04, 6.3, 9.77], [10.16, 0.6, 6.65], [8.78, 9.47, 8.3], [2.61, 3.84, 8.36], [7.59, 1.38, 5.04], [6.56, 7.17, 4.31], [4.97, 0.16, 5.34], [8.82, 2.45, 2.73], [0.82, 4.89, 10.27], [7.19, 1.62, 7.75], [1.21, 1.49, 3.9]], "B": [[1.68, 3.97, 2.18], [4.82, 7.84, 9.78], [3.75, 5.77, 9.52]], "Ge": [[0.25, 7.6, 9.44], [8.14, 3.32, 10.46], [1.33, 6.55, 6.53], [5.73, 5.87, 7.37], [9.22, 8.2, 5.3]], "O": [[3.47, 2.77, 9.54], [0.92, 3.35, 4.79], [4.6, 0.41, 9.91], [9.11, 4.79, 9.82], [10.01, 7.12, 2.74], [8.55, 8.98, 1.33], [2.17, 8.08, 3.38], [10.36, 2.38, 6.94], [7.08, 5.88, 8.41], [10.48, 1.8, 2.66], [2.4, 2.94, 2.76], [2.35, 0.34, 3.23], [0.57, 9.4, 1.91], [8.95, 7.92, 9.27], [4.22, 8.55, 8.79], [6.87, 5.58, 3.61], [8.29, 2.76, 8.67], [6.77, 8.24, 3.01], [5.24, 4.1, 2.63], [2.55, 5.22, 9.76], [3.88, 3.96, 4.66], [9.57, 9.16, 6.72], [4.51, 1.66, 4.51], [5.37, 7.46, 6.8], [6.41, 3.65, 0.23], [3.49, 2.73, 7.05], [9.12, 9.27, 3.85], [4.33, 5.26, 8.37], [4.79, 10.43, 7.23], [9.61, 4.62, 6.54], [1.62, 5.24, 2.55], [8.85, 2.83, 4.61], [2.06, 4.9, 6.9], [0.13, 7.11, 5.23], [6.37, 2.13, 6.15], [2.31, 0.48, 8.15], [8.4, 0.91, 6.53], [4.36, 6.69, 10.32], [9.07, 1.97, 0.6], [0.93, 3.62, 1.03], [0.39, 6.51, 0.23], [4.06, 9.19, 5.19], [1.26, 0.86, 0.05], [0.8, 3.74, 8.92], [6.02, 8.44, 10.12], [5.7, 2.05, 8.62], [7.73, 7.42, 5.56], [0.41, 6.64, 8.0], [4.76, 6.74, 4.29], [7.7, 1.21, 3.2], [0.56, 0.6, 5.21], [6.59, 10.31, 4.8], [5.68, 4.7, 6.04], [6.12, 10.02, 1.62], [7.2, 6.42, 0.85], [7.27, 10.32, 8.54], [10.18, 0.14, 8.5], [2.16, 6.06, 4.8], [3.32, 9.36, 1.39], [1.33, 8.92, 9.51], [2.6, 7.78, 6.5], [4.6, 1.82, 1.49], [8.26, 3.9, 1.87]], "Si": [[2.11, 9.47, 2.45], [9.71, 8.65, 2.39], [1.2, 0.03, 9.2], [10.0, 3.34, 5.65]]}}, "density": {"method": "The volume that VASP's r²SCAN+rVV10 gave after the learned potential's quench.", "known_error": "It was 4% from the measured density (root mean square) in 45 oxide glasses and dense films.", "g_per_cm3": 3.22}, "thermal_conductivity": {"method": "Calculated by the harmonic theory of Allen and Feldman, in r²SCAN+rVV10 without spin, by our plane-wave PAW DFT code. That relaxed the cell's atoms again at its volume, to 0.003 eV/Å, and found its force constants by perturbation theory, at 500 eV and Γ. They were interpolated to 4×4×4 wavevectors, with the long-ranged forces of the Born charges. A mode's diffusivity sums its couplings to the others by the heat flux, and we gave that sum's delta function a Gaussian's standard deviation of 1.5 meV, which is four spacings of the lower half of the modes. The modes have Bose–Einstein statistics, and the structure is frozen at every temperature. Anharmonicity, the long free paths of sound waves, any electrons' heat and a film's interfaces are left out.", "known_error": "It usually reads low, and it failed its check on films. For about 55 bulk oxide glasses at room temperature, it gave a median 0.8 of the measured value, and 0.65 to 1.1 for eight in ten. About a quarter of those were measured as diffusivities, which we multiplied by our own heat capacities. For 19 oxide and nitride films the median was 0.8 too, but that range was 0.5 to 1.6, and it predicted the changes between one laboratory's films no better than assuming none. In–Zn and In–Ga–Zn oxides read 0.45 to 0.75, and no oxide of Hf or Zr could be checked. Other temperatures are nearly unchecked, and the cold values can be much lower still, as Si₃N₄'s was at 100 K.", "at_300_k_w_per_m_k": 1.14, "along_x_y_and_z_at_300_k_w_per_m_k": [1.11, 1.12, 1.2], "by_temperature_w_per_m_k": {"100 K": 0.48, "150 K": 0.725, "200 K": 0.908, "250 K": 1.04, "300 K": 1.14, "400 K": 1.27, "500 K": 1.34, "600 K": 1.39}}, "dielectric_response": {"method": "Perturbation theory in r²SCAN+rVV10 by our DFT code, on a shifted 2×2×2 mesh, with the ions' part from the harmonic modes at Γ. One soft mode can dominate that part in a cell.", "known_error": "These weren't themselves checked against measurements. In 356 oxide cells both constants were a median 2% above those of a method in VASP, whose static constant erred by about 25% against measured oxides. That one was 1.6 to 1.8 times too high for five of nine films with much La or Zr, and only 0.4 to 0.6 of the four highest measured constants, those of Nb₂O₅, SrTa₂O₆, LaLuO₃ and a bismuth borate.", "electronic_dielectric_constant": 2.76, "static_dielectric_constant": 7.66, "mean_born_charges_e": {"Al": 2.81, "B": 2.17, "Ge": 3.32, "O": -1.77, "Si": 3.11}}, "run_times": ["r²SCAN+rVV10 relaxation, perturbation theory with a field and Allen–Feldman sums in our DFT code (102 atoms): 408 s on 16 vCPUs (AMD EPYC)."]}